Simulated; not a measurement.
{"material": "Er on β-Ga₂O₃(010)", "family": "contacts to zinc oxide and gallium oxide", "design": {"semiconductor": "beta-Ga2O3", "face": "(010)", "contact": "Er"}, "name": "Er on β-Ga₂O₃(010)", "semiconductor": "beta-Ga2O3", "semiconductor_face": "(010)", "contact": "Er", "contact_structure": "hcp", "contact_space_group": "P6_3/mmc", "spin": "none, so any magnetic order is left out", "terminating_element": null, "segregated_element": null, "method": "Periodic cells of alternating semiconductor and contact, each with two interfaces and its own orientation of the contact, which takes the strain. The learned potential PET-MAD chose each cell's endings and arrangement. Our DFT code then relaxed all but the semiconductor's middle in r²SCAN (PAW, 480 eV). A barrier joins r²SCAN's Fermi level to the bulk's HSE06 band edges through the electrostatic potential in that middle. It and the interface energy are means of the cell's two interfaces. The interface energy is against the bulk semiconductor and the strained contact, whose strain energy is the learned potential's, at the chemical potentials given, which are in the middle of any range that is left free, and against the pure element for any added atoms. That with no reservoir has each cell at the potentials that favour it least, of those that the two crystals allow. A relaxation has settled once its forces are under 0.12 eV/Å and the next step promises under 0.03 eV, or once they are under 0.35 eV/Å and two steps have gained under 0.03 eV.", "check_against_measurements": {"summary": "This method failed its comparison with measurements on such contacts. Against published electron barriers of 28 contacts on ZnO and β-Ga₂O₃, it was 0.57 eV off (root mean square), and 0.28 eV too low on average. The difference between two contacts was 0.75 eV off, which is worse than the 0.25 eV of predicting none, as it makes barriers vary with the metal far more than measured ones do. Compounds and interface energies are unchecked. That comparison came before the search was made to favour stoichiometric faces, and a rerun of most of its cases was still worse than predicting none. The calculated gaps of ZnO and β-Ga₂O₃ are only 2.50 and 4.19 eV, against a measured 3.35 (as quoted in Allen's thesis, University of Canterbury, 2008) and 4.88 (as quoted by Mock et al., Physical Review B 96, 245205, 2017), so hole barriers are probably too low. So these values are this method's, and aren't known to be a real contact's.", "properties": {}}, "known_limit": "Where our DFT code holds a lanthanide's 4f shell in the core, it uses pslibrary's PAW files with an added f projector. That projector was set by agreement with VASP, so a repeat in VASP isn't wholly independent.", "notes": ["the 4f electrons of Er are held in the core, as for a trivalent atom", "every interface is clean and at 0 K; the search lets the outer 3 to 4 Å of each crystal mix, which for a reactive metal can take up most or all of the contact, as that may be only 11 Å thick", "the search is short and can miss the lowest arrangement, and the barriers have no image lowering or band bending", "the k-mesh is shifted to leave out the zone's centre, so states at a band's very edge aren't sampled; a negative barrier means that the Fermi level lies in the band, and its size is rough", "the learned potential was given Y in place of Er", "in choosing the cells, any more or less O than a stoichiometric face has was priced at whichever end of the semiconductor's range of chemical potentials favours it least"], "caution": "Some of these results are doubtful; see the notes after them.", "electron_barrier_eV": 0.03, "hole_barrier_eV": 4.16, "hse06_band_gap_eV": 4.19, "interface_energy_J_per_m2": -6.05, "interface_energy_with_no_reservoir_J_per_m2": -5.14, "values_are": "means over the cells", "cells_without_a_result": 0, "barrier_standard_error_eV": 0.48, "barrier_standard_error_is": "from the difference between a cell's two interfaces", "chemical_potentials_against_the_elements_eV": {"Ga": -2.61, "O": -1.74, "Er": 0.0}, "cells": [{"contact_face": "(0001)", "contact_strains_percent": [-5.1, -6.4], "area_angstrom2": 69.1, "formula": "Er44Ga57O90", "electron_barrier_eV": 0.03, "hole_barrier_eV": 4.16, "interface_energy_J_per_m2": -6.05, "rough_electron_barriers_at_the_semiconductors_upper_and_lower_faces_from_the_field_in_its_middle_eV": [0.51, -0.45], "k_mesh": [6, 2, 1], "largest_force_eV_per_angstrom": 0.071, "relaxation_settled": true, "thickest_mixed_layer_angstrom": 5.4, "contact_atoms": 44, "contact_atoms_over_3.6_angstrom_from_the_semiconductors": 18, "structure_from_the_learned_potential": {"lattice_angstrom": [[5.808, 0.0, 0.0], [2.884, 11.902, 0.0], [0.443, 2.654, 41.842]], "species": ["O", "O", "Ga", "Ga", "Ga", "Er", "Er", "Er", "Er", "O", "Ga", "Ga", "O", "O", "O", "Er", "Er", "O", "Ga", "Er", "O", "O", "Er", "O", "O", "O", "Ga", "Ga", "O", "O", "Ga", "O", "Ga", "Ga", "O", "O", "O", "Ga", "O", "Ga", "Ga", "O", "O", "O", "O", "O", "Ga", "Ga", "Ga", "Ga", "Ga", "Ga", "O", "O", "O", "O", "O", "O", "Ga", "Ga", "Ga", "Ga", "O", "O", "O", "O", "O", "O", "Ga", "Ga", "Ga", "Ga", "O", "O", "O", "O", "O", "O", "Ga", "Ga", "Ga", "Ga", "O", "O", "O", "O", "O", "O", "Ga", "Ga", "Ga", "Ga", "O", "O", "O", "O", "O", "O", "Ga", "Ga", "Ga", "Ga", "O", "O", "O", "O", "O", "O", "Ga", "Ga", "Ga", "Ga", "O", "O", "O", "O", "O", "O", "Ga", "Ga", "Ga", "Ga", "O", "O", "O", "O", "O", "O", "Ga", "Ga", "Ga", "Ga", "O", "O", "O", "O", "O", "O", "O", "O", "Ga", "Ga", "Ga", "Ga", "O", "O", "O", "O", "Er", "Er", "Er", "O", "O", "Er", "O", "O", "O", "O", "Er", "Er", "Er", "Er", "Ga", "Er", "Er", "Er", "Er", "Er", "Er", "Er", "Er", "Er", "Er", "Er", "Er", "Er", "Er", "Er", "Er", "Er", "Er", "Er", "Er", "Er", "Er", "Er", "Er", "Er", "Er", "Er", "Er"], "cartesian_positions_angstrom": [[7.032, 4.121, -16.464], [4.3, 4.492, -16.098], [6.713, 7.662, -15.727], [4.135, 0.364, -16.0], [4.47, 12.019, -15.886], [2.886, 2.932, -15.105], [5.986, 4.577, -14.311], [8.34, 9.965, -14.6], [3.226, 6.43, -14.584], [2.262, 4.651, -13.934], [0.222, 1.258, -14.184], [4.447, 2.371, -12.82], [3.698, 8.52, -13.377], [4.847, 6.032, -13.167], [6.734, 9.97, -13.129], [5.891, 7.994, -12.908], [5.838, 11.782, -12.569], [1.97, 6.773, -11.857], [3.017, 8.391, -11.591], [4.305, 5.478, -11.135], [6.047, 4.275, -11.366], [4.724, 7.76, -10.863], [1.205, 2.252, -10.941], [1.548, -0.014, -10.883], [2.708, 4.007, -10.705], [7.181, 11.806, -10.714], [1.44, 5.505, -10.571], [7.583, 10.042, -10.421], [5.959, 9.773, -9.292], [5.861, 5.977, -9.282], [4.46, 10.987, -9.288], [2.858, 5.923, -9.206], [4.319, 0.977, -9.203], [5.53, 7.922, -9.063], [2.758, 1.999, -9.074], [5.86, 1.974, -9.119], [2.913, 10.001, -8.947], [2.993, 3.889, -8.842], [7.086, 8.024, -7.716], [2.82, 6.989, -7.676], [5.818, 4.962, -7.66], [4.453, 11.851, -7.649], [1.527, 3.888, -7.631], [4.32, 0.012, -7.617], [4.257, 4.023, -7.542], [4.44, 7.847, -7.587], [1.3, 1.833, -7.59], [7.416, 10.01, -7.507], [4.363, 10.838, -6.09], [4.326, 1.07, -6.08], [2.968, 4.078, -5.984], [5.697, 7.838, -6.029], [2.779, 9.906, -6.04], [5.947, 1.942, -6.091], [5.937, 9.812, -6.136], [2.76, 2.098, -6.124], [2.823, 6.001, -6.119], [5.862, 5.918, -6.109], [5.802, 4.873, -4.557], [2.89, 7.029, -4.557], [7.328, 10.013, -4.557], [1.364, 1.888, -4.557], [4.192, 3.996, -4.557], [4.5, 7.906, -4.557], [1.58, 3.888, -4.557], [7.111, 8.013, -4.557], [4.309, 0.045, -4.557], [4.382, 11.857, -4.557], [4.339, 10.824, -3.038], [4.352, 1.078, -3.038], [2.982, 4.062, -3.038], [5.709, 7.839, -3.038], [2.729, 9.947, -3.038], [5.962, 1.955, -3.038], [5.926, 9.839, -3.038], [2.766, 2.062, -3.038], [2.847, 5.996, -3.038], [5.844, 5.906, -3.038], [5.802, 4.873, -1.519], [2.89, 7.029, -1.519], [7.328, 10.013, -1.519], [1.364, 1.888, -1.519], [4.192, 3.996, -1.519], [4.5, 7.906, -1.519], [1.58, 3.888, -1.519], [7.111, 8.013, -1.519], [4.309, 0.045, -1.519], [4.382, 11.857, -1.519], [4.339, 10.824, 0.0], [4.352, 1.078, 0.0], [2.982, 4.062, 0.0], [5.709, 7.839, 0.0], [2.729, 9.947, 0.0], [5.962, 1.955, 0.0], [5.926, 9.839, 0.0], [2.766, 2.062, 0.0], [2.847, 5.996, 0.0], [5.844, 5.906, 0.0], [5.802, 4.873, 1.519], [2.89, 7.029, 1.519], [7.328, 10.013, 1.519], [1.364, 1.888, 1.519], [4.192, 3.996, 1.519], [4.5, 7.906, 1.519], [1.58, 3.888, 1.519], [7.111, 8.013, 1.519], [4.309, 0.045, 1.519], [4.382, 11.857, 1.519], [4.339, 10.824, 3.038], [4.352, 1.078, 3.038], [2.982, 4.062, 3.038], [5.709, 7.839, 3.038], [2.729, 9.947, 3.038], [5.962, 1.955, 3.038], [5.926, 9.839, 3.038], [2.766, 2.062, 3.038], [2.847, 5.996, 3.038], [5.844, 5.906, 3.038], [5.802, 4.873, 4.557], [2.89, 7.029, 4.557], [7.328, 10.013, 4.557], [1.364, 1.888, 4.557], [4.192, 3.996, 4.557], [4.5, 7.906, 4.557], [1.58, 3.888, 4.557], [7.111, 8.013, 4.557], [4.309, 0.045, 4.557], [4.382, 11.857, 4.557], [4.36, 10.761, 6.03], [4.38, 1.074, 6.17], [2.957, 4.077, 6.044], [5.737, 7.819, 6.01], [2.727, 9.93, 6.081], [6.001, 1.922, 6.088], [5.952, 9.792, 6.052], [2.79, 2.068, 6.049], [2.963, 6.013, 6.109], [5.772, 5.915, 6.092], [7.229, 7.873, 7.43], [1.539, 4.164, 7.435], [1.526, 1.757, 7.523], [7.397, 9.865, 7.594], [5.676, 4.854, 7.586], [3.028, 7.028, 7.633], [4.398, 11.624, 7.606], [4.105, 3.98, 7.718], [4.614, 7.893, 7.688], [4.279, 0.704, 8.022], [5.67, 11.456, 9.283], [6.067, 7.608, 9.269], [2.529, 4.297, 9.33], [5.88, 5.462, 9.415], [2.71, 6.612, 9.512], [5.427, 1.757, 9.632], [4.031, 3.246, 10.663], [1.171, 0.386, 10.727], [1.138, 3.208, 10.765], [4.112, 0.44, 10.884], [5.521, 4.624, 11.489], [2.936, 7.461, 11.553], [2.586, 1.86, 11.78], [8.491, 11.068, 11.817], [5.712, 8.789, 12.032], [6.633, 7.026, 14.453], [3.751, 5.316, 14.681], [0.956, 3.61, 14.874], [6.673, 10.411, 14.764], [3.827, 8.815, 14.702], [3.911, 1.908, 15.049], [0.954, 0.291, 15.062], [2.791, 7.061, 17.656], [5.762, 5.406, 17.709], [2.869, 3.652, 17.8], [2.8, 10.442, 17.828], [5.73, 8.724, 17.791], [5.802, 2.005, 17.881], [2.908, 0.181, 17.898], [6.739, 7.05, 21.009], [3.87, 5.434, 20.563], [0.884, 3.761, 20.804], [6.65, 10.429, 21.062], [3.785, 8.756, 20.698], [3.804, 1.87, 20.821], [0.918, 0.26, 20.684], [3.254, 7.125, 23.816], [6.144, 5.206, 24.607], [3.244, 3.769, 23.357], [3.14, 10.501, 23.679], [6.111, 8.522, 24.345], [6.156, 1.938, 23.558], [3.239, 0.487, 24.393]]}, "structure_relaxed_in_r2scan": {"lattice_angstrom": [[5.808, 0.0, 0.0], [2.884, 11.902, 0.0], [0.434, 2.629, 41.196]], "species": ["O", "O", "Ga", "Ga", "Ga", "Er", "Er", "Er", "Er", "O", "Ga", "Ga", "O", "O", "O", "Er", "Er", "O", "Ga", "Er", "O", "O", "Er", "O", "O", "O", "Ga", "Ga", "O", "O", "Ga", "O", "Ga", "Ga", "O", "O", "O", "Ga", "O", "Ga", "Ga", "O", "O", "O", "O", "O", "Ga", "Ga", "Ga", "Ga", "Ga", "Ga", "O", "O", "O", "O", "O", "O", "Ga", "Ga", "Ga", "Ga", "O", "O", "O", "O", "O", "O", "Ga", "Ga", "Ga", "Ga", "O", "O", "O", "O", "O", "O", "Ga", "Ga", "Ga", "Ga", "O", "O", "O", "O", "O", "O", "Ga", "Ga", "Ga", "Ga", "O", "O", "O", "O", "O", "O", "Ga", "Ga", "Ga", "Ga", "O", "O", "O", "O", "O", "O", "Ga", "Ga", "Ga", "Ga", "O", "O", "O", "O", "O", "O", "Ga", "Ga", "Ga", "Ga", "O", "O", "O", "O", "O", "O", "Ga", "Ga", "Ga", "Ga", "O", "O", "O", "O", "O", "O", "O", "O", "Ga", "Ga", "Ga", "Ga", "O", "O", "O", "O", "Er", "Er", "Er", "O", "O", "Er", "O", "O", "O", "O", "Er", "Er", "Er", "Er", "Ga", "Er", "Er", "Er", "Er", "Er", "Er", "Er", "Er", "Er", "Er", "Er", "Er", "Er", "Er", "Er", "Er", "Er", "Er", "Er", "Er", "Er", "Er", "Er", "Er", "Er", "Er", "Er", "Er"], "cartesian_positions_angstrom": [[6.723, 4.161, -16.397], [4.034, 4.687, -15.856], [6.66, 7.612, -15.64], [4.094, 0.352, -15.68], [4.454, 11.927, -15.657], [2.763, 2.935, -14.929], [5.823, 4.512, -14.25], [8.306, 9.871, -14.537], [3.106, 6.344, -14.471], [2.055, 4.64, -13.826], [0.169, 1.246, -14.087], [4.312, 2.37, -12.699], [3.682, 8.507, -13.303], [4.763, 5.99, -13.088], [6.788, 9.874, -12.922], [5.807, 7.954, -12.946], [5.806, 11.717, -12.616], [1.9, 6.817, -11.827], [3.01, 8.355, -11.547], [4.36, 5.432, -11.093], [6.085, 4.274, -11.224], [4.715, 7.714, -10.837], [1.225, 2.261, -10.99], [1.538, -0.023, -10.905], [2.747, 4.009, -10.679], [7.14, 11.787, -10.716], [1.483, 5.526, -10.549], [7.605, 10.046, -10.47], [5.979, 9.762, -9.269], [5.886, 6.004, -9.231], [4.475, 10.989, -9.314], [2.878, 5.926, -9.173], [4.334, 0.982, -9.245], [5.509, 7.92, -9.078], [2.764, 1.996, -9.048], [5.887, 1.964, -9.135], [2.922, 10.021, -8.941], [3.012, 3.876, -8.837], [7.089, 8.033, -7.651], [2.824, 6.996, -7.663], [5.836, 4.961, -7.658], [4.461, 11.845, -7.654], [1.551, 3.884, -7.598], [4.327, 0.018, -7.631], [4.272, 4.015, -7.521], [4.439, 7.872, -7.568], [1.296, 1.824, -7.626], [7.422, 10.017, -7.537], [4.363, 10.845, -6.109], [4.332, 1.061, -6.105], [2.975, 4.065, -6.006], [5.704, 7.848, -6.057], [2.768, 9.939, -6.03], [5.962, 1.917, -6.085], [5.941, 9.831, -6.103], [2.765, 2.081, -6.082], [2.83, 5.995, -6.099], [5.858, 5.919, -6.092], [5.802, 4.873, -4.557], [2.89, 7.029, -4.557], [7.328, 10.013, -4.557], [1.364, 1.888, -4.557], [4.192, 3.996, -4.557], [4.5, 7.906, -4.557], [1.58, 3.888, -4.557], [7.111, 8.013, -4.557], [4.309, 0.045, -4.557], [4.382, 11.857, -4.557], [4.339, 10.824, -3.038], [4.352, 1.078, -3.038], [2.982, 4.062, -3.038], [5.709, 7.839, -3.038], [2.729, 9.947, -3.038], [5.962, 1.955, -3.038], [5.926, 9.839, -3.038], [2.766, 2.062, -3.038], [2.847, 5.996, -3.038], [5.844, 5.906, -3.038], [5.802, 4.873, -1.519], [2.89, 7.029, -1.519], [7.328, 10.013, -1.519], [1.364, 1.888, -1.519], [4.192, 3.996, -1.519], [4.5, 7.906, -1.519], [1.58, 3.888, -1.519], [7.111, 8.013, -1.519], [4.309, 0.045, -1.519], [4.382, 11.857, -1.519], [4.339, 10.824, 0.0], [4.352, 1.078, 0.0], [2.982, 4.062, 0.0], [5.709, 7.839, 0.0], [2.729, 9.947, 0.0], [5.962, 1.955, 0.0], [5.926, 9.839, 0.0], [2.766, 2.062, 0.0], [2.847, 5.996, 0.0], [5.844, 5.906, 0.0], [5.802, 4.873, 1.519], [2.89, 7.029, 1.519], [7.328, 10.013, 1.519], [1.364, 1.888, 1.519], [4.192, 3.996, 1.519], [4.5, 7.906, 1.519], [1.58, 3.888, 1.519], [7.111, 8.013, 1.519], [4.309, 0.045, 1.519], [4.382, 11.857, 1.519], [4.339, 10.824, 3.038], [4.352, 1.078, 3.038], [2.982, 4.062, 3.038], [5.709, 7.839, 3.038], [2.729, 9.947, 3.038], [5.962, 1.955, 3.038], [5.926, 9.839, 3.038], [2.766, 2.062, 3.038], [2.847, 5.996, 3.038], [5.844, 5.906, 3.038], [5.802, 4.873, 4.557], [2.89, 7.029, 4.557], [7.328, 10.013, 4.557], [1.364, 1.888, 4.557], [4.192, 3.996, 4.557], [4.5, 7.906, 4.557], [1.58, 3.888, 4.557], [7.111, 8.013, 4.557], [4.309, 0.045, 4.557], [4.382, 11.857, 4.557], [4.368, 10.773, 6.058], [4.373, 1.083, 6.216], [2.957, 4.091, 6.077], [5.737, 7.812, 6.041], [2.736, 9.946, 6.064], [5.994, 1.916, 6.063], [5.947, 9.785, 6.022], [2.782, 2.07, 6.044], [2.946, 6.027, 6.102], [5.787, 5.905, 6.081], [7.241, 7.893, 7.452], [1.535, 4.132, 7.448], [1.495, 1.773, 7.523], [7.388, 9.88, 7.578], [5.684, 4.861, 7.609], [3.036, 7.019, 7.663], [4.459, 11.666, 7.607], [4.077, 4.04, 7.698], [4.645, 7.85, 7.685], [4.3, 0.748, 8.063], [5.696, 11.477, 9.315], [6.09, 7.607, 9.297], [2.518, 4.29, 9.355], [5.871, 5.48, 9.409], [2.724, 6.549, 9.509], [5.459, 1.733, 9.707], [4.04, 3.234, 10.6], [1.21, 0.408, 10.716], [1.144, 3.201, 10.737], [4.142, 0.427, 10.878], [5.522, 4.596, 11.454], [2.965, 7.466, 11.529], [2.605, 1.871, 11.743], [8.535, 11.099, 11.838], [5.671, 8.835, 11.917], [6.491, 7.009, 14.183], [3.638, 5.296, 14.637], [0.886, 3.582, 14.837], [6.618, 10.402, 14.656], [3.716, 8.813, 14.684], [3.847, 1.888, 15.036], [0.899, 0.271, 15.022], [2.839, 7.04, 17.533], [5.769, 5.373, 17.544], [2.862, 3.636, 17.742], [2.823, 10.39, 17.743], [5.767, 8.675, 17.496], [5.822, 1.967, 17.725], [2.931, 0.143, 17.718], [6.813, 7.052, 20.463], [3.927, 5.482, 20.373], [0.862, 3.757, 20.576], [6.67, 10.404, 20.65], [3.858, 8.74, 20.51], [3.831, 1.864, 20.506], [1.0, 0.259, 20.418], [3.081, 7.135, 23.513], [6.122, 5.056, 24.064], [3.237, 3.737, 23.009], [3.021, 10.517, 23.269], [5.924, 8.508, 23.815], [6.126, 1.914, 23.21], [3.108, 0.435, 23.934]]}}], "notes_on_the_results": {"notes": ["in cell 1 one or more of the contact's atoms have at least four O neighbours, as in their oxide, which the mixed layer's thickness can miss; the barrier is that of this reacted interface", "at electron barriers under 0.31 eV the Fermi level is inside r²SCAN's own conduction band, whose electrons may hold the barrier up", "in its cell the two crystals have mixed, so the interface isn't abrupt: the barrier there is that of the mixed layer found, and not of the contact's own crystal and face, and the interface energy includes the heat of that reaction, as far as this thin cell and short search let it go", "the search could add or remove atoms at the chemical potentials given, as if from a reservoir, and the interface energy includes what that gained; had the two crystals been their only source, with pure elements left over, the same cells would give −5.14 J/m², or less if those elements reacted in turn", "the learned potential has this contact's own cell up to 4% from r²SCAN's, so its choice of cells, and the strain energy that the interface energy rests on, are less sure", "the valence edge is the highest level on the k-mesh, without spin–orbit coupling, so the gap and the hole barrier may be a little over this method's converged values"]}, "run_times": ["structure search with the learned potential PET-MAD (191 atoms): 699 s on 16 vCPUs (AMD EPYC).", "r²SCAN relaxation in our DFT code (191 atoms): 370 s on 16 vCPUs (AMD EPYC).", "r²SCAN single point in our DFT code (191 atoms): 3,331 s on 16 vCPUs (Intel Xeon)."]}